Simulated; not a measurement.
{"series": "Binding of CH₄N₂S, to give Au(I) with n × thiourea, at a net charge of +1", "what_changes": "the number of ligands, n", "about": "These values are gathered from the members' own records, and the series may have further members that aren't given here. A pair of members is compared in the methods that have both. The methods disagree on it if two put it in opposite orders, each by more than any stated margin, and it's otherwise too close to tell if one is within that margin. Signs are counted likewise. A percentage is null where the mean size is within the margin. Agreement between methods doesn't show that they're right.", "quantities": [{"quantity": "log₁₀ K of binding, with 12 outer waters", "methods_and_checks": ["Single points in def2-TZVPD and SMD water, with any CCSD(T) in a local approximation (DLPNO) and near its basis limit, on B3LYP-D4's structures and vibrations of the lowest forms that a learned potential proposed, at 25 °C. Any CCSD(T) has ωB97M-V's outer waters. All methods share their arrangements, which scatter by about 6 kJ/mol a solute, so small differences between members may be chance. Against 553 binding constants that were measured, or follow from measured constants, ωB97M-V's values with 12 outer waters were 2.5 powers of ten off on average (50% of their mean size), with a mean error of +1.8. The other methods' average misses were: PBE0-D3(BJ) 3.3, r²SCAN-D4 2.9, CCSD(T) 2.5 (on 131). Between like-charged cases that differ only in the ion or the ligand, the 2741 changes were off by 67% of their measured mean size, and 92% of the 1754 of a power of ten or more had the right sign. Within one oxidation state, the 2708 changes were off by 67% of their measured mean size, and 92% of the 1736 of a power of ten or more had the right sign. The check of ωB97M-V, whose marks were 2 powers of ten, 50% and 85%, was missed."], "members": [{"member": "n = 1", "note": "[Au(H₂O)₂]⁺ + CH₄N₂S ⇌ [Au(CH₄N₂S)(H₂O)]⁺ + H₂O. Its record lists a doubt.", "ωB97M-V": 14.9, "PBE0-D3(BJ)": 14.8, "r²SCAN-D4": 14.9, "CCSD(T)": 16.4}, {"member": "n = 2", "note": "[Au(CH₄N₂S)(H₂O)]⁺ + CH₄N₂S ⇌ [Au(CH₄N₂S)₂]⁺ + H₂O. Its record lists a doubt.", "ωB97M-V": 10.2, "PBE0-D3(BJ)": 11.9, "r²SCAN-D4": 10.8, "CCSD(T)": 11.2}], "agreement": {"margin": 0.5, "all methods": {"on_each_member's_sign": {"agree": 2, "disagree": 0}, "on_each_pair's_order": {"agree": 1, "disagree": 0}}, "PBE0-D3(BJ) against ωB97M-V": {"on_each_member's_sign": {"agree": 2, "disagree": 0}, "on_each_pair's_order": {"agree": 1, "disagree": 0}, "mean_difference": 0.8, "mean_absolute_difference_as_percent_of_the_mean_size": 7.2, "mean_absolute_difference_in_changes_between_members_as_percent_of_their_mean_size": 38.3}, "r²SCAN-D4 against ωB97M-V": {"on_each_member's_sign": {"agree": 2, "disagree": 0}, "on_each_pair's_order": {"agree": 1, "disagree": 0}, "mean_difference": 0.3, "mean_absolute_difference_as_percent_of_the_mean_size": 2.4, "mean_absolute_difference_in_changes_between_members_as_percent_of_their_mean_size": 12.8}, "CCSD(T) against ωB97M-V": {"on_each_member's_sign": {"agree": 2, "disagree": 0}, "on_each_pair's_order": {"agree": 1, "disagree": 0}, "mean_difference": 1.25, "mean_absolute_difference_as_percent_of_the_mean_size": 10.0, "mean_absolute_difference_in_changes_between_members_as_percent_of_their_mean_size": 10.6}}}, {"quantity": "log₁₀ K of binding, with no outer waters", "methods_and_checks": ["Single points in def2-TZVPD and SMD water, with any CCSD(T) in a local approximation (DLPNO) and near its basis limit, on B3LYP-D4's structures and vibrations of the lowest forms that a learned potential proposed, at 25 °C. Each species' form was chosen by ωB97M-V, allowing for outer waters, and so needn't be its lowest without them, or in another method. Against 553 binding constants that were measured, or follow from measured constants, ωB97M-V's values with no outer waters were 9.3 powers of ten off on average (185% of their mean size), with a mean error of +9.3. The other methods' average misses were: PBE0-D3(BJ) 10.0, r²SCAN-D4 10.1, LC-ωPBE-D3(BJ) 10.4, CCSD(T) 9.1 (on 188). Between like-charged cases that differ only in the ion or the ligand, the 2741 changes were off by 121% of their measured mean size, and 93% of the 1754 of a power of ten or more had the right sign. Within one oxidation state, the 2708 changes were off by 120% of their measured mean size, and 93% of the 1736 of a power of ten or more had the right sign. The check of ωB97M-V, whose marks were 2 powers of ten, 50% and 85%, was missed."], "members": [{"member": "n = 1", "note": "[Au(H₂O)₂]⁺ + CH₄N₂S ⇌ [Au(CH₄N₂S)(H₂O)]⁺ + H₂O. Its record lists a doubt.", "ωB97M-V": 17.8, "PBE0-D3(BJ)": 20.2, "r²SCAN-D4": 20.3, "LC-ωPBE-D3(BJ)": 19.1, "CCSD(T)": 19.3}, {"member": "n = 2", "note": "[Au(CH₄N₂S)(H₂O)]⁺ + CH₄N₂S ⇌ [Au(CH₄N₂S)₂]⁺ + H₂O. Its record lists a doubt.", "ωB97M-V": 12.9, "PBE0-D3(BJ)": 14.8, "r²SCAN-D4": 14.3, "LC-ωPBE-D3(BJ)": 14.5, "CCSD(T)": 14.0}], "agreement": {"margin": 0.5, "all methods": {"on_each_member's_sign": {"agree": 2, "disagree": 0}, "on_each_pair's_order": {"agree": 1, "disagree": 0}}, "PBE0-D3(BJ) against ωB97M-V": {"on_each_member's_sign": {"agree": 2, "disagree": 0}, "on_each_pair's_order": {"agree": 1, "disagree": 0}, "mean_difference": 2.15, "mean_absolute_difference_as_percent_of_the_mean_size": 14.0, "mean_absolute_difference_in_changes_between_members_as_percent_of_their_mean_size": 10.2}, "r²SCAN-D4 against ωB97M-V": {"on_each_member's_sign": {"agree": 2, "disagree": 0}, "on_each_pair's_order": {"agree": 1, "disagree": 0}, "mean_difference": 1.95, "mean_absolute_difference_as_percent_of_the_mean_size": 12.7, "mean_absolute_difference_in_changes_between_members_as_percent_of_their_mean_size": 22.4}, "LC-ωPBE-D3(BJ) against ωB97M-V": {"on_each_member's_sign": {"agree": 2, "disagree": 0}, "on_each_pair's_order": {"agree": 1, "disagree": 0}, "mean_difference": 1.45, "mean_absolute_difference_as_percent_of_the_mean_size": 9.4, "mean_absolute_difference_in_changes_between_members_as_percent_of_their_mean_size": 6.1}, "CCSD(T) against ωB97M-V": {"on_each_member's_sign": {"agree": 2, "disagree": 0}, "on_each_pair's_order": {"agree": 1, "disagree": 0}, "mean_difference": 1.3, "mean_absolute_difference_as_percent_of_the_mean_size": 8.5, "mean_absolute_difference_in_changes_between_members_as_percent_of_their_mean_size": 8.2}}}, {"quantity": "the product's shortest bond from the centre to that ligand, in Å", "methods_and_checks": ["B3LYP-D4 in C-PCM water, with no outer waters. Each species' form was chosen by ωB97M-V, allowing for outer waters, and so needn't be its lowest without them, or in another method."], "members": [{"member": "n = 1", "note": "In [Au(CH₄N₂S)(H₂O)]⁺.", "B3LYP-D4": 2.279}, {"member": "n = 2", "note": "In [Au(CH₄N₂S)₂]⁺.", "B3LYP-D4": 2.333}]}]}